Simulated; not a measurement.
{"formula": "LiAgMgF4", "space_group": "Imma", "property": "band gap", "method": {"name": "HSE06, without phonons or spin–orbit coupling, but for the values that name the coupling", "program": "dft"}, "structure": {"cell": {"a": 5.695, "b": 6.268, "c": 9.798}, "sites": [["Li", "4c", 0.25, 0.25, 0.25], ["Ag", "4e", 0, 0.25, 0.6699], ["Mg", "4a", 0, 0, 0], ["F", "8h", 0, 0.0452, 0.2004], ["F", "8i", 0.2229, 0.25, 0.0019]], "relaxed_in": "r²SCAN", "starting_structure": "a calculated one from the Alexandria database"}, "values": {"band_gap_eV": 4.26, "gap_type": "direct", "valence_top_at": "Γ", "conduction_bottom_at": "Γ", "least_direct_gap_eV": 4.26, "band_gap_with_spin_orbit_eV": 4.16}, "ground_state": {"method": "r²SCAN", "program": "dft", "energy_above_hull_meV_per_atom": 82, "band_gap_eV": 2.78, "magnetic_order": "none"}, "notes_on_the_results": {"notes": ["The gap with spin–orbit coupling is HSE06's, less the 0.10 eV that the coupling takes from the gap in r²SCAN on this structure."], "on_the_method": {"known_error": "In our tests on ten ionic halides to which it gave 4 to 6 eV, HSE06 was 1.1 to 2.6 eV narrower than the measured band gap."}}, "run_times": {"this_property": ["HSE06 single point (14 atoms, 4×4×4 k-mesh): 16 s on 16 vCPUs (Intel Xeon).", "r²SCAN+SOC single point with band energies (14 atoms, 72 k-points, with a search for the band edges over many further k-points): 13 s on 16 vCPUs (Intel Xeon).", "Together these used 7.7 vCPU-minutes.", "Of these, the runs added for a study of the band edges with spin–orbit coupling (methods run: r²SCAN+SOC) used 3.5 vCPU-minutes.", "A calculation may also rest on runs that weren't added for it."]}}